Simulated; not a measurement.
{"series": "Films of ZrSi (CrB type) with diffuse faces", "what_changes": "the face and the current's direction", "about": "These values are gathered from the members' own records, and the series may have further members that aren't given here. A pair of members is compared in the methods that have both. The methods disagree on it if two put it in opposite orders, each by more than any stated margin, and it's otherwise too close to tell if one is within that margin. Signs are counted likewise. A percentage is null where the mean size is within the margin. Agreement between methods doesn't show that they're right.", "quantities": [{"quantity": "the resistivity at 10 nm and 295 K, in µΩ cm", "methods_and_checks": ["Plane-wave PAW DFT, on perfect crystals, each at its functional's own 0 K lattice. Each film or square line is a flawless single crystal at 295 K, with the bulk's bands, and with walls that are assumed to scatter every electron diffusely. Grain boundaries, liners, surface states and confinement are left out, so the narrowest widths only show that model's limit. It's solved in the relaxation-time approximation, in which each state takes the transport time of the nearest patch of the Fermi surface in the bulk's full Boltzmann solution for scattering by phonons. A mean is over 192 evenly spread orientations, as for long grains in series. This model passed its lab check on elemental metals' films. With diffuse faces the main method differed from 16 measured rises in resistivity of thin single-crystal films, of 6 elemental metals and nearly all from one laboratory, by 39% on average (12 too low), where our limit for passing is 50%, and gave about half of the one magnet's. It differed from 12 less certain values by a factor of 1.5 on average. An earlier study of this model missed a stricter limit on more films. Lines are unchecked. No compound has a firm check. The indices count a conventional cell whose a, b and c are 3.77, 9.95 and 3.76 Å."], "members": [{"member": "(001), with the current along [100]", "r²SCAN": 32.8, "PBEsol": 30.8, "RPBE": 34.4, "r²SCAN with spin–orbit coupling": 33.7}, {"member": "(001), with the current at right angles to [100]", "r²SCAN": 23.0, "PBEsol": 21.4, "RPBE": 23.9, "r²SCAN with spin–orbit coupling": 23.5}, {"member": "(100), with the current along [001]", "r²SCAN": 23.2, "PBEsol": 22.7, "RPBE": 24.2, "r²SCAN with spin–orbit coupling": 23.6}, {"member": "(100), with the current at right angles to [001]", "r²SCAN": 23.2, "PBEsol": 21.4, "RPBE": 24.0, "r²SCAN with spin–orbit coupling": 23.8}, {"member": "(010), with the current along [001]", "r²SCAN": 16.8, "PBEsol": 16.1, "RPBE": 17.7, "r²SCAN with spin–orbit coupling": 17.1}, {"member": "(010), with the current at right angles to [001]", "r²SCAN": 24.6, "PBEsol": 22.6, "RPBE": 25.7, "r²SCAN with spin–orbit coupling": 25.3}, {"member": "(110), with the current along [001]", "r²SCAN": 22.6, "PBEsol": 22.0, "RPBE": 23.5, "r²SCAN with spin–orbit coupling": 23.0}, {"member": "(110), with the current at right angles to [001]", "r²SCAN": 25.4, "PBEsol": 23.6, "RPBE": 26.4, "r²SCAN with spin–orbit coupling": 26.1}, {"member": "(101), with the current along [10-1]", "r²SCAN": 21.4, "PBEsol": 19.6, "RPBE": 22.2, "r²SCAN with spin–orbit coupling": 22.0}, {"member": "(101), with the current at right angles to [10-1]", "r²SCAN": 21.8, "PBEsol": 20.0, "RPBE": 22.6, "r²SCAN with spin–orbit coupling": 22.2}, {"member": "(011), with the current along [100]", "r²SCAN": 31.5, "PBEsol": 29.5, "RPBE": 33.0, "r²SCAN with spin–orbit coupling": 32.3}, {"member": "(011), with the current at right angles to [100]", "r²SCAN": 25.0, "PBEsol": 23.3, "RPBE": 26.0, "r²SCAN with spin–orbit coupling": 25.6}, {"member": "(111), with the current along [1-10]", "r²SCAN": 24.2, "PBEsol": 22.4, "RPBE": 25.1, "r²SCAN with spin–orbit coupling": 24.7}, {"member": "(111), with the current at right angles to [1-10]", "r²SCAN": 21.6, "PBEsol": 19.8, "RPBE": 22.3, "r²SCAN with spin–orbit coupling": 22.2}], "agreement": {"margin": 0.2, "all methods": {"on_each_member's_sign": {"agree": 14, "disagree": 0}, "on_each_pair's_order": {"agree": 80, "disagree": 3, "too_close_to_tell": 8}}, "PBEsol against r²SCAN": {"on_each_member's_sign": {"agree": 14, "disagree": 0}, "on_each_pair's_order": {"agree": 81, "disagree": 3, "too_close_to_tell": 7}, "mean_difference": -1.56, "mean_absolute_difference_as_percent_of_the_mean_size": 6.5, "mean_absolute_difference_in_changes_between_members_as_percent_of_their_mean_size": 12.5}, "RPBE against r²SCAN": {"on_each_member's_sign": {"agree": 14, "disagree": 0}, "on_each_pair's_order": {"agree": 86, "disagree": 0, "too_close_to_tell": 5}, "mean_difference": 0.993, "mean_absolute_difference_as_percent_of_the_mean_size": 4.1, "mean_absolute_difference_in_changes_between_members_as_percent_of_their_mean_size": 6.2}, "r²SCAN with spin–orbit coupling against r²SCAN": {"on_each_member's_sign": {"agree": 14, "disagree": 0}, "on_each_pair's_order": {"agree": 85, "disagree": 0, "too_close_to_tell": 6}, "mean_difference": 0.571, "mean_absolute_difference_as_percent_of_the_mean_size": 2.4, "mean_absolute_difference_in_changes_between_members_as_percent_of_their_mean_size": 4.6}}}]}